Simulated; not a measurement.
{"property": "adsorption energy", "adsorbate": "CH2", "adsorbate_name": "methylene", "adsorbate_formula": "CH2", "surface": "α-cristobalite SiO₂(101) with 4.9 single silanols per nm²", "series": ["Adsorption of CHx on α-cristobalite SiO₂(101) with 4.9 single silanols per nm², changing the number of H", "Adsorption of CH2 on hydroxylated crystalline oxides, changing the oxide", "Adsorption of CH2 on hydroxylated SiO₂, changing its form and face", "Adsorption of CH2 on the metals, nitrides and oxides that meet in selective deposition, changing the surface"], "definition": "The energy of the slab with one adsorbate, less those of the relaxed clean slab and the free adsorbate, so that a negative one means binding. It has no zero-point, thermal or spin–orbit term.", "method": "Plane-wave PAW DFT, with a dipole correction and Gaussian smearing of 0.01 eV, extrapolated to none. r²SCAN+rVV10 relaxed the slabs at a cutoff of 570 eV with the Γ point. rev-vdW-DF2, RPBE-D3, HSE06-D3 and ωB97M-V are self-consistent single points on those structures, at 510 eV (570 for ωB97M-V). D3 is the dftd3 library's, with zero damping for RPBE and Becke–Johnson damping for HSE06. The free adsorbate is in a box, at Γ. The DFT code's cutoffs are the middle of a smooth edge, and its single points have its search for lower electronic states. The slab's runs have no spin, and that with the adsorbate was tested for a magnetic state.", "slab": "The slab was cut from the bulk crystal, with two sheets of tetrahedra. Its lowest layers are held at the bulk's places, and their cut bonds are capped with H. Its top was annealed with the learned potential PET-MAD-S 1.6, and r²SCAN+rVV10 then chose among several forms. Its cell has 64 O, 32 Si and 16 H, and one adsorbate on one side, which is 0.61 per nm².", "search": "The learned potential PET-MAD with D3 proposed poses from 80 starts and 24 further moves, and a second search proposed other sites for a product. DFT took a few steps in 35 trials, starting with 0 or 2 unpaired electrons, and went on to relax 10. The search was for the whole molecule, and didn't look for its reactions, whose products may lie much lower. Starts were put in contact, so a barrier may lie between the gas and a structure here.", "known_errors": "Against 14 measured energies of small molecules on hydroxylated silica, r²SCAN+rVV10 failed our check. It missed them by 0.51 eV on average (95% of their mean), mostly binding too strongly, and changes between like cases by 0.30 eV (326%). The other methods' errors in the energies were 83% in rev-vdW-DF2, 78% in RPBE-D3, 101% in HSE06-D3 and 93% in ωB97M-V. All but one of those cases set a powder against the best site of a small patch of glass, which has deep hollows and strained Si. They leave out additions across a Si–O bond, by a rule made after the first results. On quartz, the one crystal, r²SCAN+rVV10's error was 5%. None of those adsorbates was a radical or a reactive fragment. In 76 adsorptions of molecules on silicon and, less often, its oxide and nitride, mostly weak ones, the mean differences from our values corrected to CCSD(T) were 8% (0.05 eV) for r²SCAN+rVV10, 10% for rev-vdW-DF2, 12% for ωB97M-V, 15% for RPBE-D3 and 17% for HSE06-D3. In 70 random cases, two searches that were at least as thorough as this one differed by over 0.05 eV in five (by up to 1.2 eV, or about 50%), and in a sixth only one of them found a minimum with the molecule whole. So a lower structure is missed in a few per cent or more. In 25 cases, 1.3 to 2 times the area moved the energy by 0.02 eV on average (1%), and 0.19 at most. In 27 cases on nine crystalline faces, a slab half as thick again moved it by 0.01 eV on average (1%) and 0.08 at most, but on rutile TiO₂(110) the thickness moved it by up to 0.3 eV (12%).", "adsorption_energy_eV": {"r²SCAN+rVV10": -0.53, "rev-vdW-DF2": -0.89, "RPBE-D3": -0.63, "HSE06-D3": -0.67, "ωB97M-V": -0.8}, "agreement": "The 5 functionals agree on the sign. They span 0.36 eV, or 68% of r²SCAN+rVV10's value.", "lower_product_from_another_start": {"about": "So in r²SCAN+rVV10 the whole adsorbate is at best metastable. The barrier to this wasn't calculated and may be high, and other products may lie lower.", "binding": "It has become CH3 (with H from the slab, bonded to the surface's O). Within the slab 1 O–H bond opened.", "energy_from_the_same_zero_eV": {"r²SCAN+rVV10": -3.76, "rev-vdW-DF2": -4.01, "RPBE-D3": -3.81, "HSE06-D3": -3.96, "ωB97M-V": -4.01}}, "in_r²SCAN+rVV10": {"geometry": {"about": "A bond here is a distance within 0.4 Å of the sum of two covalent radii, or 0.3 Å with H.", "binding": "Its C is bonded to 1 O and 1 Si of the surface.", "bonds_to_the_surface": {"adsorbate C (which had bonds to 2 H) to surface Si (which had bonds to 4 O)": {"ang": [2.01], "bond_index_ICOBI": [0.59]}, "adsorbate C (which had bonds to 2 H) to surface O (which had bonds to 2 Si)": {"ang": [1.58], "bond_index_ICOBI": [0.75]}}, "height_of_its_lowest_C_over_the_outermost_O_ang": -1.0, "its_most_changed_bonds_free_and_adsorbed_ang": {"C–H": [[1.078, 1.09], [1.078, 1.084]]}, "angles_free_and_adsorbed_deg": {"at its bonded C": [[134.1], [109.5]]}, "largest_move_in_the_slab_but_for_H_ang": {"O": 0.43}, "shortest_distance_to_its_periodic_images_ang": 11.87}, "parts_of_the_energy_eV": {"straining_the_slab": 2.35, "straining_the_adsorbate": 0.25, "joining_the_two_in_those_shapes": -3.13}, "rVV10's_term_within_the_whole_eV": -0.15, "bader_charges_e": {"net_on_the_adsorbate's_atoms": -0.15, "at_its_closest_bonds_before_and_after": {"surface Si (which had bonds to 4 O)": [3.35, 3.31], "adsorbate C (which had bonds to 2 H)": [-0.17, -0.22], "surface O (which had bonds to 2 Si)": [-1.69, -1.49]}}, "dipole_of_the_free_adsorbate_debye": 0.57, "shift_of_the_vacuum_level_on_adsorption_eV": -0.16, "moments_muB": {"free_adsorbate": 2.0, "clean_slab": 0.0, "slab_with_the_adsorbate": 0.0, "of_which_on_the_adsorbate_by_hirshfeld": 0.0}, "vibrations": {"about": "Harmonic and unscaled. The slab is fixed but for atoms bonded to the adsorbate (unless 6.5 or more times as heavy as their partner), so some modes are partly the slab's. The zero-point change is with all of it fixed. The adsorbed list has only modes with over 12% of their kinetic energy on the adsorbate. Modes against the surface are rough, and those under 100 cm⁻¹ aren't listed.", "free_per_cm": [3366, 3133, 1058], "adsorbed_per_cm": [3195, 3078, 1434, 1278, 1215, 798, 728, 722, 659, 594, 545, 469, 415, 211], "change_of_zero_point_energy_on_adsorption_eV": 0.29}, "other_relaxed_structures": [{"binding": "No atom of it is within bonding distance of the surface, and it has no ordinary hydrogen bond.", "moment_muB": 2.0, "energy_from_the_same_zero_eV": -0.22}], "structure": {"about": "In Å, from the slab's nearest atom, with z along the outward normal.", "cell_ang": [[12.857, 0.0, 0.0], [-2.052, 12.692, 0.0], [0.0, 0.0, 25.0]], "adsorbate": ["C 1.30 -0.05 0.88", "H 1.68 0.96 0.83", "H 0.92 -0.25 1.88"], "nearest_atoms_of_the_slab": ["O 0.00 0.00 0.00", "Si 2.60 -1.44 0.22", "O 2.71 2.67 1.96", "H 0.03 2.18 2.01", "O 3.27 -1.15 1.73", "O 3.24 2.15 -0.63", "H 3.34 2.05 2.33", "O 1.23 -2.25 -0.43", "Si -0.23 -1.63 -0.53", "Si 3.02 3.29 0.48", "Si -0.88 1.47 0.09", "O 3.31 -0.49 -0.96", "O -0.82 1.96 1.62", "O -0.20 2.52 -0.92", "Si 4.17 0.86 -1.00", "O 1.66 4.10 0.11", "O -1.29 -2.30 0.48", "H 4.10 -1.59 1.90", "O 3.54 -2.86 -0.03", "Si 0.48 4.01 -0.98", "O 5.38 0.89 0.08", "O -0.81 -1.56 -2.01"]}}, "orbital_levels_from_the_vacuum_eV": {"about": "A thin slab's edges differ from a thick crystal's, and may be those of either face. An empty level within 1.2 eV of the vacuum is left out.", "r²SCAN+rVV10": {"clean_slab_over_the_whole_zone": {"highest_filled": -8.31, "lowest_empty": -1.59}, "free_adsorbate": {"highest_filled": -6.16, "lowest_empty": -2.29}, "with_the_adsorbate_on_the_mesh": {"highest_filled": -6.88, "lowest_empty": -1.48, "shares_of_those_on_the_adsorbate": [0.45, 0.05]}}, "HSE06": {"clean_slab_over_the_whole_zone": {"highest_filled": -9.17, "lowest_empty": -1.4}, "free_adsorbate": {"highest_filled": -6.78, "lowest_empty": -2.32}, "with_the_adsorbate_on_the_mesh": {"highest_filled": -7.6, "lowest_empty": -1.32, "shares_of_those_on_the_adsorbate": [0.48, 0.04]}}}, "runs_below": "They are those on the slab with its adsorbate, and any that ran out of memory. The references' had like inputs, and are left out with their warnings. The first steps were stopped after six on purpose, which the DFT code can call a failure.", "run_times": ["search for poses with the learned potential PET-MAD-S 1.6.0 and D3 (115 atoms): 1,122 s on 16 vCPUs (AMD EPYC).", "r²SCAN+rVV10 first steps from several poses in the DFT code, 9 runs (115 atoms): 213 to 522 s each on 8 vCPUs (AMD EPYC).", "r²SCAN+rVV10 relaxation, 10 runs (115 atoms): 121 to 522 s each on 8 vCPUs (AMD EPYC, Intel Xeon).", "relaxations with a learned potential, and not DFT (115 atoms): 24 s on one shared H100.", "r²SCAN+rVV10 forces at displaced structures, for vibrations, in the DFT code (115 atoms): 942 s on 8 vCPUs (AMD EPYC).", "r²SCAN+rVV10 single point, 3 runs (115 atoms): 91 to 350 s each on 8 vCPUs (AMD EPYC, Intel Xeon).", "rev-vdW-DF2 and RPBE single points, 2 runs (115 atoms): 39 to 55 s each on 8 vCPUs (AMD EPYC).", "HSE06 single point, 2 runs (115 atoms): 13 to 15 s each on one H200.", "ωB97M-V single point, 2 runs (115 atoms): 17 to 21 s each on one H200."]}